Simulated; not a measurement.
{"formula": "AgSnSi2Te6", "space_group": "C2/c", "property": "orbital make-up of the electronic states", "method": {"name": "r²SCAN+rVV10, with Löwdin's projections of the states", "program": "our DFT code", "known_error": "In our tests on 61 crystals, our DFT code and VASP agreed within 0.05 eV on a centre and 1 point on a share nine times in ten, but another choice of orbitals often changes a share by 10 to 60% of itself, and typically moves a centre by 0.1 eV, or by 0.3 for an early metal's d and 0.7 for a metal's p."}, "notes": ["Our DFT code projects the states on free atoms' orbitals, made orthogonal by Löwdin's method, and our own script averages over energy, so counts and shares are approximate.", "A shell's centre is the mean energy of the middle 80% of its filled states, over all its element's atoms, and its marks are the means around their 10% and 90% points. Its count includes its share of the bonds, so a formally empty shell has one too.", "Densities of states are of both spins, and are converged to about 5%, except beside narrow peaks and in dips. Those at the Fermi level are averaged over about 0.1 eV, so beside a steep edge they take in its tail.", "The rest of the states lies in shells that aren't named, such as most elements' outer s, or in no orbital, as between the atoms. Most metals' empty p shells aren't projected on, so their neighbours' counts and shares take in part of that weight.", "These states are calculated without spin–orbit coupling, which would split Sn 5p and Te 5p."], "structure": {"cell": {"a": 14.058, "b": 12.833, "c": 7.242, "beta": 106.69}, "sites": [["Ag", "4e", 0, 0.2226, 0.25], ["Sn", "4e", 0, 0.6257, 0.25], ["Si", "8f", 0.1986, 0.0724, 0.7559], ["Te", "8f", 0.1153, 0.4265, 0.1671], ["Te", "8f", 0.1276, 0.082, 0.0398], ["Te", "8f", 0.1443, 0.2458, 0.5938]], "relaxed_in": "r²SCAN+rVV10", "starting_structure": "a calculated one from the Alexandria database"}, "values": {"filled_shells": {"Ag 4d": {"electrons_per_atom": 9.9, "centre_eV": -4.09, "lower_mark_eV": -4.8, "upper_mark_eV": -2.8}, "Sn 5s": {"electrons_per_atom": 1.8, "centre_eV": -6.49, "lower_mark_eV": -9.9, "upper_mark_eV": -1.1}, "Sn 5p": {"electrons_per_atom": 2.0, "centre_eV": null, "lower_mark_eV": null, "upper_mark_eV": -1.5}, "Si 3p": {"electrons_per_atom": 2.5, "centre_eV": null, "lower_mark_eV": null, "upper_mark_eV": -2.0}, "Te 5s": {"electrons_per_atom": 1.8, "centre_eV": -11.18, "lower_mark_eV": -12.7, "upper_mark_eV": -5.6}, "Te 5p": {"electrons_per_atom": 4.3, "centre_eV": -2.69, "lower_mark_eV": -6.0, "upper_mark_eV": -0.7}}, "states_at_the_fermi_level_per_eV_per_atom": 0.43, "mean_states_per_eV_per_atom_in_ranges_from_the_fermi_level": {"−1.5 to 0 eV": 0.6, "−0.3 to 0 eV": 0.33, "0 to 0.3 eV": 0.24, "0 to 1.5 eV": 0.18}, "shares_at_the_fermi_level_percent": {"Te 5p": 73, "Sn 5s": 13, "Si 3p": 4, "Te 5s": 2, "Sn 5p": 2, "Ag 4d": 2, "the rest": 5}, "states_at_the_fermi_level_per_eV_per_atom_of_its_element": {"Ag 4d": 0.074, "Sn 5s": 0.56, "Sn 5p": 0.08, "Si 3p": 0.082, "Te 5s": 0.014, "Te 5p": 0.52}}, "ground_state": {"method": "r²SCAN+rVV10", "program": "our DFT code", "energy_above_hull_meV_per_atom": 103, "magnetic_order": "none"}, "notes_on_the_results": {"notes": ["Part of Sn 5p lies far down, among the s bands, which pull its lower mark down to −10.8 eV, and can pull its centre too, which comes out at −4.01 eV, so neither is given as a value.", "Part of Si 3p lies far down, among the s bands, which pull its lower mark down to −11.5 eV, and can pull its centre too, which comes out at −5.16 eV, so neither is given as a value.", "Energies are from the Fermi level, and states are counted down to −12 eV, or −17 for Sn 5s, Sn 5p, Si 3p, Te 5s and Te 5p. A shell may have gaps between its marks, so its centre is a mean and needn't be a level. Weight in a distant band can pull a mark far out, and the centre too.", "Within 1.5 eV of the Fermi level the density of states, per eV and atom and averaged over about 0.1 eV, is highest (0.82) at −0.75 eV. Unaveraged, it is under 0.002, as in a gap or a very light band, from about +0.68 to +0.98 eV."]}, "run_times": {"this_property": ["Our DFT code, r²SCAN+rVV10 single point with density of states (20 atoms, 80 k-points, 490-point k-mesh for the density of states): 3.1 min on 16 vCPUs (Intel Xeon)."]}}